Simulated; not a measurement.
{"formula": "V3Si2", "space_group": "P4/mbm", "property": "orbital make-up of the electronic states", "method": {"name": "r²SCAN, with Löwdin's projections of the states", "program": "our DFT code", "known_error": "In our tests on 61 crystals, our DFT code and VASP agreed within 0.05 eV on a centre and 1 point on a share nine times in ten, but another choice of orbitals often changes a share by 10 to 60% of itself, and typically moves a centre by 0.1 eV, or by 0.3 for an early metal's d and 0.7 for a metal's p."}, "notes": ["Our DFT code projects the states on free atoms' orbitals, made orthogonal by Löwdin's method, and our own script averages over energy, so counts and shares are approximate.", "A shell's centre is the mean energy of the middle 80% of its filled states, over all its element's atoms, and its marks are the means around their 10% and 90% points. Its count includes its share of the bonds, so a formally empty shell has one too.", "Energies are from the Fermi level, and states are counted down to −17 eV. A shell may have gaps between its marks, so its centre is a mean and needn't be a level. Weight in a distant band can pull a mark far out, and the centre too.", "Densities of states are of both spins, and are converged to about 5%, except beside narrow peaks and in dips. Those at the Fermi level are averaged over about 0.1 eV, so beside a steep edge they take in its tail.", "The rest of the states lies in shells that aren't named, such as most elements' outer s, or in no orbital, as between the atoms. Most metals' empty p shells aren't projected on, so their neighbours' counts and shares take in part of that weight.", "The remaining notes are on the crystal's structure and ground state.", "r²SCAN can give a metal moments that are too large, or that the real one lacks, and can choose the wrong order."], "values": {"filled_shells": {"V 3d": {"electrons_per_atom": 4.1, "centre_eV": -2.11, "lower_mark_eV": -5.0, "upper_mark_eV": -0.5}, "Si 3p": {"electrons_per_atom": 3.0, "centre_eV": -4.25, "lower_mark_eV": -7.7, "upper_mark_eV": -2.3}}, "states_at_the_fermi_level_per_eV_per_atom": 0.59, "mean_states_per_eV_per_atom_in_ranges_from_the_fermi_level": {"−1.5 to 0 eV": 0.65, "−0.3 to 0 eV": 0.62, "0 to 0.3 eV": 0.56, "0 to 1.5 eV": 0.98}, "shares_at_the_fermi_level_percent": {"V 3d": 93, "Si 3p": 3, "the rest": 4}, "states_at_the_fermi_level_per_eV_per_atom_of_its_element": {"V 3d": 0.91, "Si 3p": 0.046}}, "structure": {"cell": {"a": 6.346, "c": 3.239}, "sites": [["V", "2a", 0, 0, 0], ["V", "4h", 0.17, 0.67, 0.5], ["Si", "4g", 0.3695, 0.8695, 0]], "relaxed_in": "r²SCAN", "starting_structure": "a calculated one from the Open Quantum Materials Database"}, "ground_state": {"method": "r²SCAN", "program": "our DFT code", "energy_above_hull_meV_per_atom": 66, "magnetic_order": "ferromagnetic"}, "notes_on_the_results": {"notes": ["Within 1.5 eV of the Fermi level the density of states, per eV and atom and averaged over about 0.1 eV, is highest (1.81) at the upper end of that range. Within 1.5 eV of the Fermi level it is lowest (0.41) at −0.50 eV."]}, "run_times": {"this_property": ["Our DFT code, r²SCAN single point with density of states (10 atoms, 396 k-points, 2,420-point k-mesh for the density of states, spin-polarised): 45 s on 16 vCPUs (AMD EPYC)."]}}